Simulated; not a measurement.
{"formula": "BaFe3(PO4)3", "space_group": "Imma", "property": "surface energy and band edges", "of": {"face": "(0 1 0)", "termination": "half a plane of O, with half a plane of BaPO2 at 1.27 Å, half a plane of O at 2.53 Å and FeO2 at 2.84 Å beneath it as cut"}, "method": {"name": "r²SCAN+U (U = 2.5 eV on Fe) on a slab", "program": "dft", "known_error": "Magnets with a gap are untested, and on ten faces of other crystals ionisation energies were on average 0.8 eV too low in r²SCAN and 0.4 eV off in HSE06, and up to 1.7 and 1.1 too low. No slab in those tests had a U."}, "notes": ["The slab was started in the crystal's magnetic order, and no other was tried at the face.", "The moments are sizes, for each element's outermost atoms, however deep those lie. Each is within a sphere whose radius is about 0.4 of its atom's shortest bond, so a change in that bond at the face changes the value by that alone.", "The cut isn't flat, but goes round some atoms.", "The cut breaks 8.5 Fe–O (2.12 to 2.13 Å) and 5.7 Ba–O (2.79 Å) bonds per nm², for the two new faces together.", "In the slab's middle, the orbitals that have a U started from the crystal's own filling. Near its faces they went on from a thinner slab's, which had started from that too. The free atoms were slightly shaken. The outer ions' other fillings weren't searched, and one may lie lower.", "The slab is bare and stoichiometric. A learned potential (PET-OMat) chose its cut and starting positions, from which r²SCAN+U relaxed it, with its middle held. A reconstruction may have been missed.", "The remaining notes are on the crystal's structure and ground state.", "In our tests on oxides, the gap in r²SCAN with a U missed measured ones by 0.5 eV on average, and was about as often too wide as too narrow.", "r²SCAN+U can choose the wrong magnetic order, or give one to a crystal that really has none."], "caution": "The crystal's structure or ground state is in some doubt; see the notes after the results.", "structure": {"cell": {"a": 10.582, "b": 13.516, "c": 6.641}, "sites": [["Ba", "4e", 0, 0.25, 0.3913], ["Fe", "4a", 0, 0, 0], ["Fe", "8g", 0.25, 0.6319, 0.25], ["P", "4e", 0, 0.25, 0.8964], ["P", "8g", 0.25, 0.0716, 0.25], ["O", "8h", 0, 0.1563, 0.0269], ["O", "8i", 0.1174, 0.25, 0.7578], ["O", "16j", 0.1378, 0.0014, 0.7942], ["O", "16j", 0.2164, 0.1339, 0.4336]], "relaxed_in": "r²SCAN+U (U = 2.5 eV on Fe)", "starting_structure": "a calculated one from the Materials Project", "slab": {"atoms": 114, "thickness_A": 20.3, "surface_cell": {"a": 6.64, "b": 10.58, "gamma": 90.0}}}, "values": {"surface_energy_J_per_m2": 0.63, "ionisation_energy_eV": 5.84, "electron_affinity_eV": 5.14, "gap_at_face_eV": 0.7, "tensile_surface_stress_averaged_over_directions_N_per_m": 1.6, "outer_atoms_move_out_from_slab_middle_A": {"O": -0.2}, "moment_within_spheres_of_topmost_atoms_μB": {"Fe": 3.4}, "their_moment_within_spheres_in_the_crystal_μB": {"Fe": 3.5}}, "ground_state": {"method": "r²SCAN+U", "program": "dft", "energy_above_hull_meV_per_atom": 0, "magnetic_order": "ferrimagnetic", "kind_of_order_is_decided_in_this_method": false}, "notes_on_the_results": {"notes": ["A calculation of the band edges in HSE06 failed.", "The remaining notes are on the crystal's structure and ground state.", "The magnetic order is undecided, since the lowest states are too close to rank with confidence.", "The gap depends on the order: in r²SCAN+U and on the same k-points, another state, with opposed spins and no net moment, has a gap that is 0.17 eV wider."]}, "run_times": {"this_property": ["The learned potential PET-OMat, first guess at the structure, which DFT may not use (38 atoms): 10 s on 4 vCPUs (Intel Xeon).", "The learned potential PET-OMat, screening and relaxations of candidate slabs, 4 runs: from 2.8 min (at most 96 atoms, 1 face) to 8.0 min (at most 200 atoms, 8 faces) on 16 vCPUs, summing to 20 min.", "r²SCAN+U relaxation in a fixed cell, 6 runs (spin-polarised): from 3.0 min (38 atoms, 75 k-points, 6 steps) to 17 min (114 atoms, 12 k-points, cell with vacuum, 7 steps) on 16 vCPUs (AMD EPYC), summing to 50 min.", "r²SCAN+U single point, 8 runs (spin-polarised): from 34 s (38 atoms, 75 k-points) to 34 min (114 atoms, 20 k-points, cell with vacuum) on 16 vCPUs (AMD EPYC), summing to 59 min.", "r²SCAN+U single point (114 atoms, 54 k-points, spin-polarised, cell with vacuum): 52 min on 32 vCPUs (AMD EPYC).", "r²SCAN+U single point with band energies, 3 runs (spin-polarised): from 15 s (38 atoms, 24 k-points, bands at 1 k-point) to 8.7 min (114 atoms, 15 k-points, bands at 17 k-points, cell with vacuum) on 16 vCPUs (AMD EPYC), summing to 9.2 min.", "HSE06 single point with band energies (38 atoms, 24 k-points, bands at 1 k-point, spin-polarised): 97 s on 32 vCPUs (AMD EPYC).", "HSE06 single point, with its SCF unconverged, 2 runs (76 atoms, 6 k-points, spin-polarised, cell with vacuum): 22 to 32 min each on 32 vCPUs (AMD EPYC).", "r²SCAN+U single point, with its SCF unconverged, 2 runs (114 atoms, 16 k-points, spin-polarised, cell with vacuum): 66 to 89 min each on 32 vCPUs (AMD EPYC).", "r²SCAN+U single point, out of memory (114 atoms, 16 k-points, spin-polarised, cell with vacuum): 23 s on 32 vCPUs (AMD EPYC).", "Together these used 176 vCPU-hours.", "These runs were for 3 cuts of its faces together."]}}